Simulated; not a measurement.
{"material": "amorphous Sn₆₈Al₁₉Zn₇Ga₆ oxide", "family": "amorphous oxide semiconductors", "design": {"base": "Sn", "second": "Ga", "second_percent": 6, "third": "Zn", "third_percent": 7, "fourth": "Al", "fourth_percent": 19}, "nominal_atomic_percent": {"Al": 6.77, "Ga": 2.14, "O": 64.35, "Sn": 24.24, "Zn": 2.5}, "method": "The learned potential PET-MAD-S 1.6 cooled 6 melts of about 100 atoms (starting temperature 3200 to 3800 K) at 71 to 83 K/ps, with its pressure corrected to DFT's, to 45% of their starting temperature, and then to 300 K in a few ps. r²SCAN+rVV10 then relaxed each glass's atoms and volume at 0 K. Springs kept the hot anions from pairing. So fast a quench leaves more disorder than a real glass has, and the composition may really crystallise or unmix. VASP then calculated the cells in r²SCAN+rVV10 at one k-point, without spin. A cell counts as relaxed if no force is over 0.15 eV/Å. A learned potential proposes how the ions follow a strain or a field, and directions in which it slides are pinned. That can leave one cell's modulus a fifth too high. The moduli are Voigt's averages, an upper bound. Neighbours are counted within 1.32 times the cation's usual distance to its three nearest anions, and their means are over the cations. The mean bond length averages each kind of bond's median. The formation energy is from the elements' crystals and molecules, whose runs had their own cutoff and k-meshes, with no correction. The electrons' responses are plain r²SCAN's. ε∞ is from our DFT code, by perturbation theory on a 3×3×3 mesh, with the cells as VASP had relaxed them. The ions' part of κ is VASP's, with Born charges from a finite field at one k-point. The spectrum is VASP's, of independent electrons on a 3×3×3 mesh, with the empty bands raised by HSE06's shift. Tauc's line is fitted where α is 30,000 to 200,000 per cm, and no gap is given where it ends well below the cells' lowest transitions. The index is at 633 nm, from our DFT code's ε∞, with that spectrum's dispersion.", "check_against_measurements": {"summary": "Against measurements on dense films and bulk glasses of oxides and oxynitrides, this method's mean error, and its root-mean-square error in a change, were: density 1% low and 5% (45 cases); Young's modulus 18% low and 21% (29 cases); index 1% high and 3% (34 cases); dielectric constant κ 3% low and 37% (76 cases); Tauc gap 13% low and 23% (31 cases, and 1 with no value). Over amorphous materials of all sorts, they were 1% high and 2% for 50 bond lengths, and 1% high and 13% for 53 coordination numbers. No formation energy or thermal conductivity was compared. Those cases had ε∞ from VASP's finite field at one k-point, so the index and κ with our DFT code's ε∞ haven't been compared with measurements.", "properties": {"density": {"bar": "met", "least_change_taken_as_resolved": "12%"}, "Young's modulus": {"bar": "missed, with an error in a change of 21% (23% among films), against a bar of 11% and 64% for predicting no change", "least_change_taken_as_resolved": "26%"}, "refractive index": {"bar": "missed, with an error in a change of 4.1% among films, against a bar of 3.5% and 19% for predicting no change", "least_change_taken_as_resolved": "7%"}, "dielectric constant κ": {"bar": "missed, with an error in a change of 37% (45% among films), against a bar of 15% and 90% for predicting no change", "least_change_taken_as_resolved": "57%"}, "mean bond length": {"bar": "missed, with an error in a change of 2.7% among films, against a bar of 2% and 22% for predicting no change", "least_change_taken_as_resolved": "4%"}, "mean coordination number": {"bar": "missed, with an error in a change of 13% (15% among films), against a bar of 10% and 69% for predicting no change", "least_change_taken_as_resolved": "17%"}}}, "density_g_per_cm3": {"mean": 5.928, "standard_error": 0.018, "cells": 6}, "youngs_modulus_gpa": {"mean": 130.145, "standard_error": 5.857, "cells": 6}, "refractive_index": {"mean": 2.035, "standard_error": 0.003, "cells": 4}, "static_dielectric_constant": {"mean": 13.813, "standard_error": 1.244, "cells": 4}, "mean_coordination": {"mean": 5.505, "standard_error": 0.034, "cells": 6}, "mean_bond_length_angstrom": {"mean": 2.013, "standard_error": 0.002, "cells": 6}, "formation_energy_ev_per_atom": {"mean": -1.994, "standard_error": 0.015, "cells": 6}, "reuss_lower_bound_on_youngs_modulus_gpa": 115.145, "neighbours": {"Al": {"O": {"number": 4.732, "median_distance_angstrom": 1.818}}, "Ga": {"O": {"number": 4.769, "median_distance_angstrom": 1.912}}, "O": {"Al": {"number": 0.503, "median_distance_angstrom": 1.818}, "Ga": {"number": 0.161, "median_distance_angstrom": 1.912}, "Sn": {"number": 2.207, "median_distance_angstrom": 2.062}, "Zn": {"number": 0.181, "median_distance_angstrom": 2.032}}, "Sn": {"O": {"number": 5.876, "median_distance_angstrom": 2.062}}, "Zn": {"O": {"number": 4.667, "median_distance_angstrom": 2.032}}}, "notes_on_the_results": {"remarks": ["HSE06's highest filled and lowest empty levels at Γ, which may be a defect's, lie 2.58, 2.66, 2.74, 2.75 eV apart in the cells. It puts the six levels on each side of the gap 1.16 eV further apart, on average, than r²SCAN does.", "No Tauc gap is given, since the fitted line ends below the cells' lowest transitions.", "The cells' own indices are 2.032, 2.031, 2.044, 2.032, and those cells' mean density is 5.935 g/cm³."]}, "run_times": ["r²SCAN response to a field in our DFT code, 4 runs (98 to 101 atoms): 27 to 29 s each on one H100."]}